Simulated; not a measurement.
{"material": "amorphous SiO₂/largely crystalline HfO₂ with an oxide layer of 50% Mo and 50% Zr", "family": "dipole layers between amorphous silica and largely crystalline hafnia", "design": {"dopant": "Zr", "codopant": "Mo", "share": 50}, "added_cations_1e14_per_cm2": {"Mo": 3.63, "Zr": 3.63}, "method": "Learned potentials made this structure. NEP89 quenched the two films, and PET-MAD relaxed them, and then, with every mass set to 25 u, melted the middle of the stack at 5000 K, held it at 3200 K for 4.5 ps, cooled it to 1400 K in 9 ps and then to 100 K, and relaxed it. r²SCAN at 500 eV (PAW, Γ point, dipole correction) then relaxed it for up to 12 steps, towards 0.12 eV/Å. Atoms tagged 0 stayed where the potentials put them, and those tagged 2 moved as one body. The undoped stacks' and crystalline oxides' values were calculated beforehand in the DFT code, with the same PAW files. A threshold shift is the vacuum step of a blank, which is the same stack with a layer of HfO₂, less this stack's.", "check_against_measurements": "This method missed its check: for six elements, differences between mean shifts were 0.32 V off, where 0.25 was allowed and predicting no change gives 0.44. That supports a large change's direction, and not its size. The other quantities are unchecked. No measured shift was compared for Mo. No measured shift was compared for Zr.", "limits": "There is no silicon channel, gate metal or fixed charge, and the layer was put at the interface by hand. The potentials have no explicit long-range electrostatics. PET-MAD's energies favour large dipoles more than r²SCAN's do, so it probably exaggerates differences between layers. The slab's free faces can set its gap. The melt's height is fixed by an assumed volume for each oxide, which the added thickness mostly repeats.", "note": "This is one small glass. Its step scatters from glass to glass by 0.6 to 1.2 V, depending on the layer, so only the mean of many is a prediction. A state's shares are as the DFT code divides it among the atoms, and another division would give other shares.", "zero_of_the_shifts": "The blank only adds HfO₂ to HfO₂, which should shift nothing, yet its vacuum step lies 0.26 ± 0.05 V from that of the stack with no layer, for an unknown cause. So the zero of these shifts is unsure by about that much, and those from the blank were mostly more negative than the measured ones. This layer's mean shift is negative from the blank and positive from the stack with no layer, so the calculation doesn't show which way it moves a threshold.", "threshold_shift_of_all_cells_V": {"mean": -0.153, "standard_error": 0.071, "cells": 123, "mean_from_the_stack_with_no_layer": 0.115}, "r2SCAN": {"vacuum_step_hafnia_less_silica_eV": -2.0, "slab_gap_eV": 2.838, "highest_filled_state_shares": {"O": 0.95, "Si": 0.0, "Hf": 0.05, "Zr": 0.0, "Mo": 0.0}, "lowest_empty_state_shares": {"O": 0.37, "Si": 0.01, "Hf": 0.02, "Zr": 0.01, "Mo": 0.58}, "threshold_shift_V": 0.104, "largest_force_left_eV_per_angstrom": 0.076, "dopants": {"Mo": {"effective_coordination_number": 4.2, "oxygen_bond_angstrom": 1.814, "share_of_its_oxygens_on_Si": 0.11, "share_of_its_oxygens_on_Hf": 0.53}, "Zr": {"effective_coordination_number": 5.87, "oxygen_bond_angstrom": 2.108, "share_of_its_oxygens_on_Si": 0.22, "share_of_its_oxygens_on_Hf": 0.57}}, "Si_O_Si_bridges": 44, "oxygens_on_one_Si": 8, "O_O_bonds": 0}, "structure_from_the_learned_potentials": {"cell_angstrom": [10.5, 10.5, 30.0], "elements": "O O O O Si Si O Si Si Si Si O O Si O O O O Si O O O Si O O O Si Si O Si Si Si Si O O O O Si O O O Si O Si O O O O Si O O O O O O Si Si O Si O O O O O Si O O O O Si O O Hf O O O O O O O O O O O O O O Hf O Hf O Hf O O Hf O O O O O Hf Hf O Hf O O O O O Hf O Hf Hf Hf O Hf O Hf O Hf O O O O O O Hf Hf Hf O Hf O O O Hf Hf Hf O O O O Hf Hf O O O O O Zr O Mo O Mo O O O O O Mo O O O O Zr Zr O O O Zr Mo O O", "tags": "1110011010111111010010010010010001010111011110111000001101001110101001011121111211222112221122121211212122222221122212121212111222121121211211121111111111111111111111111111", "positions_angstrom": [[0.972, 2.973, 9.443], [0.383, 6.814, 13.128], [0.99, 5.315, 11.039], [1.158, 9.436, 7.308], [10.282, 9.322, 8.114], [7.512, 5.672, 12.12], [2.539, 2.784, 11.479], [3.871, 9.848, 6.622], [2.371, 3.384, 12.991], [7.702, 5.45, 6.573], [3.574, 0.333, 9.478], [4.582, 6.197, 11.088], [9.048, 5.091, 12.273], [7.315, 8.522, 12.532], [3.674, 4.325, 13.047], [0.975, 4.218, 13.282], [6.388, 6.367, 6.374], [10.421, 9.337, 12.473], [8.786, 3.986, 8.966], [4.925, 8.612, 6.452], [10.071, 4.963, 9.003], [4.45, 1.598, 8.943], [5.206, 7.167, 7.135], [5.876, 0.385, 15.386], [5.641, 7.363, 8.7], [8.546, 9.056, 5.534], [4.677, 5.501, 12.575], [4.771, 2.083, 7.43], [7.656, 3.997, 5.839], [0.995, 4.589, 9.596], [1.164, 9.407, 5.696], [3.706, 4.853, 8.03], [9.131, 0.048, 5.937], [5.009, 4.857, 9.025], [3.899, 6.18, 7.094], [8.527, 3.16, 10.36], [9.299, 10.493, 7.566], [0.173, 5.368, 12.452], [8.356, 0.849, 15.419], [6.198, 4.844, 12.63], [9.624, 7.906, 7.653], [9.536, 9.538, 11.088], [4.219, 6.724, 13.516], [9.041, 1.956, 11.349], [4.255, 10.355, 10.847], [0.422, 7.996, 5.288], [2.043, 0.687, 9.923], [7.113, 5.963, 10.543], [5.634, 6.14, 9.836], [3.931, 3.467, 7.198], [6.352, 2.299, 7.298], [4.395, 0.877, 6.387], [0.125, 0.099, 5.23], [2.744, 9.601, 5.437], [5.812, 8.839, 12.069], [1.442, 2.0, 10.62], [9.46, 7.758, 6.018], [8.3, 8.521, 11.232], [7.792, 2.586, 6.644], [8.871, 6.288, 5.797], [9.102, 5.451, 16.539], [8.737, 0.454, 10.858], [7.478, 7.006, 13.053], [8.246, 1.367, 5.655], [4.912, 10.161, 12.302], [8.867, 2.793, 7.855], [0.146, 1.866, 11.584], [2.251, 5.004, 8.729], [7.91, 5.144, 8.179], [0.311, 8.32, 13.737], [3.472, 9.816, 8.21], [10.404, 9.298, 9.735], [4.078, 4.304, 20.556], [0.754, 0.288, 15.911], [1.576, 9.555, 24.767], [6.226, 5.766, 17.928], [0.308, 4.316, 18.677], [8.418, 2.504, 21.095], [8.53, 2.628, 17.501], [6.818, 6.056, 24.77], [6.207, 8.104, 19.874], [3.116, 6.103, 21.162], [1.89, 7.804, 22.95], [9.633, 9.56, 24.717], [9.63, 6.064, 24.724], [8.344, 2.138, 12.809], [5.548, 5.793, 20.66], [5.67, 0.807, 24.338], [4.42, 4.314, 22.757], [8.262, 6.06, 23.248], [0.579, 8.228, 18.772], [4.406, 7.628, 20.655], [4.42, 0.807, 22.752], [7.146, 4.309, 22.954], [7.402, 9.374, 15.737], [7.145, 0.808, 22.954], [6.273, 5.285, 15.222], [4.376, 6.067, 24.715], [8.56, 6.134, 21.179], [0.421, 2.63, 20.763], [5.674, 4.308, 24.342], [4.522, 0.997, 20.581], [7.144, 7.809, 22.956], [7.189, 6.192, 19.632], [1.893, 0.807, 22.95], [9.672, 0.808, 22.764], [9.632, 2.558, 24.719], [6.819, 9.559, 24.77], [1.891, 4.311, 22.944], [3.008, 9.556, 23.234], [4.377, 9.559, 24.707], [9.846, 0.867, 17.111], [10.076, 0.876, 20.641], [0.428, 0.806, 24.345], [9.672, 4.311, 22.765], [5.67, 7.808, 24.342], [3.489, 9.604, 20.999], [0.428, 4.307, 24.345], [7.686, 7.487, 16.504], [0.426, 7.805, 24.348], [9.831, 8.283, 15.054], [1.574, 6.053, 24.768], [8.639, 7.6, 19.02], [1.575, 2.56, 24.761], [3.143, 4.739, 18.901], [3.232, 2.503, 21.122], [2.028, 9.637, 19.294], [3.011, 6.058, 23.237], [8.26, 9.558, 23.246], [4.378, 2.559, 24.706], [9.859, 4.296, 20.658], [6.819, 2.558, 24.766], [3.114, 7.814, 19.093], [8.696, 0.807, 19.087], [8.262, 2.558, 23.244], [9.98, 7.883, 20.625], [3.009, 2.56, 23.232], [6.38, 0.481, 20.078], [3.761, 0.371, 18.757], [9.673, 7.805, 22.764], [0.508, 6.075, 20.424], [1.826, 6.194, 18.81], [7.51, 9.518, 19.124], [4.42, 7.807, 22.754], [3.61, 1.696, 16.233], [6.279, 9.725, 17.535], [4.134, 6.717, 16.348], [8.239, 4.374, 19.3], [9.8, 7.538, 16.969], [0.761, 9.627, 20.895], [4.822, 0.662, 16.964], [8.624, 9.475, 21.003], [5.962, 6.522, 16.285], [7.691, 9.604, 13.68], [3.872, 9.91, 13.52], [5.538, 2.91, 20.17], [0.958, 6.407, 17.05], [5.789, 8.197, 15.178], [7.141, 1.44, 14.061], [6.555, 2.839, 14.721], [0.193, 2.984, 16.256], [0.697, 0.601, 18.714], [2.352, 2.089, 13.935], [2.423, 0.397, 14.927], [3.753, 8.066, 14.824], [8.939, 9.551, 17.288], [1.778, 8.76, 14.314], [5.85, 0.948, 12.754], [7.301, 2.392, 19.35], [9.737, 3.997, 17.278], [3.585, 9.688, 16.259], [5.867, 1.858, 17.744]]}, "structure_after_r2SCAN": {"cell_angstrom": [10.5, 10.5, 30.0], "elements": "O O O O Si Si O Si Si Si Si O O Si O O O O Si O O O Si O O O Si Si O Si Si Si Si O O O O Si O O O Si O Si O O O O Si O O O O O O Si Si O Si O O O O O Si O O O O Si O O Hf O O O O O O O O O O O O O O Hf O Hf O Hf O O Hf O O O O O Hf Hf O Hf O O O O O Hf O Hf Hf Hf O Hf O Hf O Hf O O O O O O Hf Hf Hf O Hf O O O Hf Hf Hf O O O O Hf Hf O O O O O Zr O Mo O Mo O O O O O Mo O O O O Zr Zr O O O Zr Mo O O", "tags": "1110011010111111010010010010010001010111011110111000001101001110101001011121111211222112221122121211212122222221122212121212111222121121211211121111111111111111111111111111", "positions_angstrom": [[0.932, 3.001, 9.426], [0.428, 6.905, 13.081], [0.988, 5.375, 11.002], [1.158, 9.436, 7.308], [10.282, 9.322, 8.114], [7.544, 5.747, 12.115], [2.562, 2.915, 11.406], [3.871, 9.848, 6.622], [2.406, 3.48, 12.934], [7.702, 5.45, 6.573], [3.57, 0.341, 9.468], [4.606, 6.259, 11.093], [9.08, 5.175, 12.269], [7.369, 8.592, 12.508], [3.716, 4.4, 13.038], [1.017, 4.31, 13.257], [6.388, 6.367, 6.374], [10.498, 9.433, 12.445], [8.786, 3.986, 8.966], [4.925, 8.612, 6.452], [10.057, 4.984, 8.987], [4.45, 1.598, 8.943], [5.206, 7.167, 7.135], [5.908, 0.477, 15.286], [5.641, 7.363, 8.7], [8.546, 9.056, 5.534], [4.716, 5.578, 12.58], [4.771, 2.083, 7.43], [7.656, 3.997, 5.839], [0.979, 4.621, 9.575], [1.164, 9.407, 5.696], [3.706, 4.853, 8.03], [9.131, 0.048, 5.937], [4.999, 4.868, 9.046], [3.899, 6.18, 7.094], [8.549, 3.197, 10.374], [9.299, 10.493, 7.566], [0.203, 5.452, 12.424], [8.373, 0.98, 15.366], [6.234, 4.923, 12.64], [9.624, 7.906, 7.653], [9.595, 9.594, 11.072], [4.268, 6.799, 13.531], [9.1, 2.005, 11.348], [4.248, 10.364, 10.837], [0.422, 7.996, 5.288], [2.057, 0.736, 9.93], [7.128, 6.007, 10.54], [5.642, 6.156, 9.834], [3.931, 3.467, 7.198], [6.352, 2.299, 7.298], [4.395, 0.877, 6.387], [0.125, 0.099, 5.23], [2.744, 9.601, 5.437], [5.869, 8.899, 12.033], [1.468, 2.065, 10.601], [9.46, 7.758, 6.018], [8.37, 8.569, 11.227], [7.792, 2.586, 6.644], [8.871, 6.288, 5.797], [9.282, 5.649, 16.404], [8.799, 0.509, 10.848], [7.512, 7.082, 13.048], [8.246, 1.367, 5.655], [4.956, 10.211, 12.265], [8.867, 2.793, 7.855], [0.199, 1.935, 11.605], [2.251, 5.004, 8.729], [7.91, 5.144, 8.179], [0.387, 8.409, 13.689], [3.472, 9.816, 8.21], [10.447, 9.322, 9.726], [4.266, 4.526, 20.427], [0.804, 0.43, 15.779], [1.766, 9.773, 24.643], [6.354, 5.837, 17.893], [0.494, 4.52, 18.55], [8.589, 2.717, 20.96], [8.69, 2.84, 17.37], [7.009, 6.275, 24.646], [6.369, 8.297, 19.765], [3.289, 6.32, 21.038], [2.081, 8.023, 22.826], [9.824, 9.778, 24.594], [9.82, 6.282, 24.601], [8.392, 2.222, 12.796], [5.726, 6.018, 20.581], [5.861, 1.026, 24.215], [4.611, 4.533, 22.633], [8.453, 6.279, 23.124], [0.732, 8.42, 18.66], [4.566, 7.85, 20.537], [4.611, 1.026, 22.628], [7.337, 4.528, 22.83], [7.461, 9.49, 15.682], [7.336, 1.027, 22.83], [6.381, 5.419, 15.186], [4.567, 6.285, 24.591], [8.74, 6.339, 21.066], [0.589, 2.819, 20.628], [5.865, 4.527, 24.218], [4.683, 1.219, 20.464], [7.335, 8.027, 22.833], [7.36, 6.391, 19.54], [2.084, 1.026, 22.826], [9.863, 1.027, 22.64], [9.823, 2.777, 24.595], [7.01, 9.777, 24.646], [2.082, 4.529, 22.82], [3.199, 9.775, 23.11], [4.568, 9.778, 24.583], [9.912, 1.035, 16.969], [10.222, 1.075, 20.501], [0.618, 1.025, 24.221], [9.862, 4.529, 22.641], [5.861, 8.026, 24.219], [3.659, 9.82, 20.885], [0.619, 4.526, 24.222], [7.754, 7.624, 16.51], [0.616, 8.024, 24.224], [9.887, 8.408, 14.989], [1.765, 6.272, 24.644], [8.8, 7.798, 18.928], [1.766, 2.779, 24.637], [3.327, 4.956, 18.775], [3.416, 2.735, 21.006], [2.178, 9.842, 19.163], [3.202, 6.277, 23.113], [8.451, 9.777, 23.122], [4.568, 2.778, 24.582], [10.046, 4.494, 20.526], [7.01, 2.777, 24.642], [3.271, 8.031, 18.98], [8.824, 1.014, 18.953], [8.453, 2.777, 23.121], [10.16, 8.085, 20.505], [3.2, 2.778, 23.108], [6.537, 0.702, 19.977], [3.884, 0.603, 18.662], [9.864, 8.024, 22.64], [0.686, 6.282, 20.302], [2.002, 6.396, 18.673], [7.648, 9.721, 19.021], [4.61, 8.025, 22.63], [3.711, 1.842, 16.109], [6.364, 9.899, 17.467], [4.23, 6.825, 16.361], [8.439, 4.592, 19.174], [9.921, 7.699, 16.896], [0.933, 9.836, 20.779], [4.919, 0.832, 16.873], [8.797, 9.693, 20.877], [6.059, 6.627, 16.278], [7.739, 9.699, 13.633], [3.939, 9.97, 13.502], [5.705, 3.133, 20.016], [1.127, 6.622, 16.919], [5.856, 8.296, 15.153], [7.147, 1.547, 13.996], [6.529, 2.944, 14.629], [0.356, 3.193, 16.109], [0.806, 0.771, 18.574], [2.402, 2.154, 13.83], [2.509, 0.496, 14.856], [3.814, 8.152, 14.833], [9.031, 9.717, 17.204], [1.848, 8.833, 14.288], [5.888, 1.014, 12.678], [7.465, 2.617, 19.21], [9.918, 4.194, 17.15], [3.628, 9.823, 16.247], [5.994, 2.022, 17.618]]}, "run_times": ["melt and quench of 2 cells with the learned potential PET-MAD, 64 runs (172 atoms): 2,144 to 6,633 s each on 4 vCPUs (AMD EPYC, Intel Xeon).", "r²SCAN relaxation, 127 runs (172 atoms): 118 to 975 s each on 16 vCPUs (AMD EPYC, Intel Xeon).", "HSE06 single point, 4 runs (172 atoms): 532 to 841 s each on 16 vCPUs (AMD EPYC)."]}